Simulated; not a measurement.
{"formula": "Y3CS2", "space_group": "Immm", "property": "Bader charges", "method": {"name": "r²SCAN, with Bader's analysis of the density", "program": "our DFT code", "known_error": "In our tests on over 100 crystals, our DFT code's and VASP's mean charges of an element differed by 0.01 e in the median, and by about 0.3 e at most, in perchlorates, where our DFT code's match a calculation with all the electrons."}, "notes": ["A Bader charge is not an oxidation state: in a salt it's usually smaller, and in an alloy it also counts how the atoms share the space.", "Our own script averages the atoms' charges, and gives any maximum of the density on a bond between two like atoms of a non-metal or metalloid to those atoms.", "Electrons between the atoms, as in an electride, count as an atom's unless the density has a maximum there."], "structure": {"cell": {"a": 3.742, "b": 5.411, "c": 11.705}, "sites": [["Y", "2a", 0, 0, 0], ["Y", "4i", 0, 0, 0.3581], ["C", "2d", 0.5, 0, 0.5], ["S", "4j", 0.5, 0, 0.1723]], "relaxed_in": "r²SCAN", "starting_structure": "a calculated one from the Open Quantum Materials Database"}, "values": {"mean_charges_e": {"Y": 1.82, "C": -2.33, "S": -1.56}, "mean_basin_volumes_Å3": {"Y": 14.7, "C": 22.0, "S": 26.2}}, "ground_state": {"method": "r²SCAN", "program": "our DFT code", "energy_above_hull_meV_per_atom": 33, "magnetic_order": "none"}, "notes_on_the_results": {"notes": ["The remaining notes are on the crystal's structure and ground state.", "The crystal lies 33 meV per atom above another structure of this formula, one built by analogy with a form of Y₆C₂OS₃, in space group C2/m."]}, "run_times": {"this_property": ["Our DFT code, r²SCAN single point with Bader charges (6 atoms, 960 k-points): 17 s on 4 vCPUs (AMD EPYC)."]}}